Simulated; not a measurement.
{"formula": "Si", "space_group": "Fd-3m", "property": "sound speeds, the Debye temperature, and rough estimates of the thermal conductivity", "method": {"name": "Christoffel's equation for sound, starting from the crystal as relaxed in PBEsol", "program": "dft", "run_in": "PBEsol", "by_quantity": ["Debye temperature, longitudinal speed of sound, transverse speed of sound: PBEsol, from the elastic constants"], "in_general": "The elastic constants, from strained cells in the ground state's own method, give the speeds and the Debye temperature. Cahill's model gives the conductivity of a glass, and Slack's formula a rough one for the crystal, with no scattering calculated and the anharmonicity guessed from Poisson's ratio. In our test on 51 measured crystals, with r²SCAN's elastic constants, Slack's was typically off by a factor of 2.6, either way. The ground state's own program gives the stresses. Our own scripts fit the elastic constants to them, and apply the published formulas."}, "structure": {"origin_choice": 2, "cell": {"a": 5.434}, "sites": [["Si", "8a", 0.125, 0.125, 0.125]], "relaxed_in": "PBEsol", "starting_structure": "a measured one from the Crystallography Open Database"}, "values": {"longitudinal_sound_speed_of_a_polycrystal_in_km/s": 8.69, "shear_sound_speed_of_a_polycrystal_in_km/s": 5.14, "Debye_mean_of_the_sound_speeds_in_km/s": 5.67, "highest_sound_speed_in_any_direction_in_km/s": 9.08, "lowest_sound_speed_in_any_direction_in_km/s": 4.5, "acoustic_impedance_of_a_polycrystal_in_MRayl": 20.2, "Debye_temperature_from_the_elastic_constants_in_K": 621, "least_lattice_thermal_conductivity_at_300_K_by_Cahill's_model_in_W/(m_K)": 1.12, "lattice_thermal_conductivity_at_300_K_by_Slack's_formula_in_W/(m_K)": 62.3}, "notes_on_the_results": {"notes": ["Sound, from the elastic constants by the DFT code's PBEsol: in a polycrystal 8.69 km/s lengthwise and 5.14 in shear, from a bulk modulus of 93.8 GPa, a shear modulus of 61.4 GPa and a density of 2.33 g/cm³. Its acoustic impedance is 20.2 MRayl.", "The three waves' speeds in km/s are 8.20, 5.62 and 5.62 along a. Over all directions they range from 4.50 to 9.08.", "Debye temperature: 621 K, from a mean speed of 5.67 km/s, which is over the single crystal's directions and weights the slowest waves most.", "Cahill's model gives 1.12 W/(m K) at 300 K for the conductivity that its lattice would have as a glass, which is roughly the least that it could have.", "Slack's formula gives 62 W/(m K) at 300 K, for 2 atoms in the primitive cell and a Grüneisen parameter of 1.41, which is only guessed from Poisson's ratio, 0.23. No scattering of phonons was calculated."]}, "run_times": {"this_calculation": ["PBEsol relaxation in a fixed cell for the elastic constants, 2 runs (2 atoms, 11×11×11 k-mesh, 3 steps): 4 to 8 s each on 4 vCPUs (Intel Xeon)."]}}